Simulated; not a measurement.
{"property": "migration barrier of a dopant or an impurity", "host": "CaF2", "host_structure": "fluorite-type", "guest": "Ti", "defect": "interstitial Ti", "charge": 2, "unpaired_electrons": 2, "choice_of_charge": "A rough first look in r²SCAN tried the charges +4, +3 and +2. This one was taken as the lowest of those over part of the gap. It needn't be the stable one at a given Fermi level.", "definition": "The highest point of the lowest path that was found on which the guest can travel without end in at least one direction, counted from the defect's lowest form (a form is a relaxed local minimum), at a fixed charge and spin. As for diffusion in equilibrium, the path needn't pass through that form, though a guest that starts there has to get out of it first. The guest may take a host atom's site while that atom stays beside it (within 3.3 Å for the lowest form, unless the path has a lower one, and about 4.7 Å on the way, or 0.3 Å more in the larger cell). It leaves out the energy to form the defect, and any trapping at others.", "method": "Plane-wave PAW DFT in our DFT code, on the host's r²SCAN lattice, with the supercell fixed and all atoms free. Forms were relaxed from many starts and joined by climbing-image elastic bands, in r²SCAN at 420 eV, in 81 sites with one mean-value k-point. The search then went on from its low forms and hops in 324 sites with the Γ point. In all it took 101 relaxations and 70 bands in r²SCAN. r²SCAN's barrier is from single points on the deciding structures, at 520 eV with one mean-value k-point. HSE06's adds to each of those the change from r²SCAN to HSE06 in the 81-site cell, where both relaxed the forms and the bands. HSE06 had no search of its own. The number of unpaired electrons was held, and a path on which it changes could be lower. A charged cell has a uniform background, and no correction, which would nearly cancel in a barrier. There is no zero-point, thermal, spin–orbit or added dispersion term.", "known_errors": "Against measured barriers of interstitials, r²SCAN missed 13 in covalent semiconductors, mostly silicon, by 0.11 eV on average (at worst 0.75 too low); 5 of H, Li and He in TiO₂, SnO₂ and In₂O₃ by 0.42 eV on average (at worst 1.15 too low); and 10 loosely measured ones, most in nitrides, by 0.43 eV on average (at worst 1.15 too low). HSE06 did about as well. None was of a halogen or in HfO₂, ZrO₂ or Al₂O₃, and a measured barrier can include trapping or be along a harder direction. The search can miss a lower form or path. A second one, with other random starts and twice the effort, moved 3 of 97 barriers by over 0.1 eV. VASP, on the same structures, came within 0.02 eV of 18 r²SCAN barriers of closed-shell defects in hosts with a gap, on average, and 0.11 at worst.", "migration_barrier_eV": {"r2SCAN": 3.41, "HSE06": 3.39}, "r2SCAN_barrier_is_for_travel": "in all three dimensions", "directions": {"about": "These are r²SCAN's as relaxed, and those by extent count from form A. Directions and planes are in the conventional cell, and stand for their equivalents, which together may span more dimensions than one path does. All but the lowest had a lighter search, and so are upper bounds.", "r2SCAN_barriers_by_extent_of_travel_eV": {"in all three dimensions": 3.41}}, "path": {"about": "Structures and energies here are r²SCAN's as relaxed, before the final single points, and energies count from form A. A letter stands for all of a form's copies by symmetry, and a hop may be taken either way. Up to five of the lowest forms are listed, with those on the path. Other atoms than those named may lie well off their sites.", "forms": {"A": {"r2SCAN_energy_eV": 0.0, "is": "Ti between the sites. Nearest to the guest are 8 F at 2.19 Å."}, "B": {"r2SCAN_energy_eV": 1.13, "is": "Ti on a site of Ca, with a displaced Ca atom 2.9 Å from it. Nearest to the guest are 4 F at 2.15 Å and 4 F at 2.42 to 2.44 Å."}, "C": {"r2SCAN_energy_eV": 2.69, "is": "Ti 0.8 Å from a site of Ca, with a displaced Ca atom 3.1 Å from it. Nearest to the guest are 7 F at 2.01 to 2.32 Å."}, "D": {"r2SCAN_energy_eV": 2.97, "is": "Ti on a site of F, with a displaced F atom 2.0 Å from it. Nearest to the guest are 7 F at 2.05 to 2.21 Å."}, "E": {"r2SCAN_energy_eV": 3.01, "is": "Ti between the sites. Nearest to the guest are 8 F at 2.13 to 2.32 Å."}}, "hops": [{"hop": 1, "between": ["B", "A"], "largest_moves": "Ti by 2.5 Å and Ca by 2.4 Å", "r2SCAN_energies_along_it_eV": [1.13, 1.48, 1.92, 2.48, 2.74, 2.46, 1.71, 0.59, 0.02, 0.0]}, {"hop": 2, "between": ["B", "B"], "largest_moves": "Ca by 3.7 Å", "r2SCAN_energies_along_it_eV": [1.13, 1.36, 2.26, 2.75, 3.41, 3.18, 3.11, 2.09, 1.37, 1.13], "is_the_highest": true}], "a_sequence_of_hops_that_repeats": [1, 2, 1], "at_the_highest_saddle": "Nearest to the guest are 7 F at 2.02 to 2.24 Å."}, "r2SCAN_as_relaxed_by_sites_in_the_supercell_eV": {"81": 3.63, "324": 3.41, "81, for the larger cell's form and saddle": 3.7}, "structures": {"about": "The cells are the host's r²SCAN ones. The atoms are those within 4.5 Å of the guest, in Å from it, as r²SCAN relaxed them. The saddle needn't lie beside the lowest form.", "space_group": "Fm-3m (225)", "conventional_cell_ang": [[5.439, 0.0, 0.0], [0.0, 5.439, 0.0], [0.0, 0.0, 5.439]], "supercell_ang": [[0.0, 0.0, 16.316], [16.316, 0.0, 0.0], [0.0, 16.316, 0.0]], "lowest_form": ["Ti 0.00 0.00 0.00", "F -1.26 1.26 -1.26", "F -1.26 1.26 1.26", "F -1.26 -1.26 -1.26", "F 1.26 1.26 -1.26", "F 1.26 -1.26 -1.26", "F 1.26 1.26 1.26", "F -1.26 -1.26 1.26", "F 1.26 -1.26 1.26", "Ca -2.95 0.00 0.00", "Ca 0.00 2.95 0.00", "Ca 0.00 0.00 -2.95", "Ca 0.00 0.00 2.95", "Ca 2.95 0.00 0.00", "Ca 0.00 -2.95 0.00"], "highest_saddle": ["Ti 0.00 0.00 0.00", "F -1.80 0.21 0.90", "F -0.92 1.45 -1.09", "F -0.93 -1.55 -0.96", "F 1.71 -1.33 -0.43", "F -0.08 -1.41 1.72", "F 0.19 1.65 1.49", "F 1.75 1.25 -0.63", "Ca 1.52 0.09 2.13", "Ca -2.28 -0.07 -2.26", "Ca -2.22 2.62 0.54", "Ca 0.55 2.72 -2.23", "Ca 0.55 -2.85 -2.15", "Ca -2.18 -2.83 0.55", "Ca 3.25 -0.07 -2.06", "F 2.49 -1.80 2.40", "F -3.59 1.30 -0.83", "F -0.80 -1.44 -3.55", "F -0.80 1.29 -3.62", "F -3.56 -1.45 -0.80", "Ca -2.27 -0.08 3.25", "F 1.92 -1.44 -3.36", "F 3.53 1.01 1.89", "F 1.93 1.29 -3.45", "F -0.80 4.02 -0.76", "F -3.45 -1.53 1.98", "Ca 3.28 2.76 0.46", "F -0.78 -4.19 -0.75", "F -3.64 1.36 2.02", "Ca 3.32 -2.92 0.61"]}, "warnings_in_any_run_including_those_set_aside": {"cutoff_below_recommended": "The cutoff of 420 eV is below the recommended 500 eV.", "changed_orbitals": "An atom's p, d or f electrons moved to other orbitals or atoms between two SCF runs.", "changed_spin": "The magnetic moment of an atom or the cell changed by 0.5 Bohr magnetons between two SCF runs.", "neb_electronic_states": "The barrier may be based on energies from two different electronic states.", "neb_end_point": "The first end point is at least 2.940 eV higher than another geometry on the same side of the energy maximum, so the barrier from this end point is underestimated."}, "run_times": ["a first look at one charge, with several r²SCAN relaxations side by side, in our DFT code (82 atoms): 294 s on 16 vCPUs (AMD EPYC).", "a stretch of the search, which is many r²SCAN relaxations and elastic bands, in our DFT code, 3 runs (82 atoms): 5,729 to 6,991 s each on 16 vCPUs (AMD EPYC).", "r²SCAN single point, in our DFT code, 4 runs (82 atoms): 16 to 34 s each on 16 vCPUs (AMD EPYC).", "a stretch of the search, which is many r²SCAN relaxations and elastic bands, in our DFT code, 4 runs (325 atoms): 5,128 to 6,668 s each on 32 vCPUs (AMD EPYC).", "r²SCAN single point, at the higher cutoff and on the finer mesh, in our DFT code, 4 runs (325 atoms): 354 to 467 s each on 16 vCPUs (AMD EPYC).", "relaxations in r²SCAN and then in HSE06, in our DFT code (82 atoms): 175 s on 16 vCPUs (AMD EPYC).", "elastic bands in r²SCAN and then in HSE06, with their ends' relaxations, in our DFT code, 3 runs (82 atoms): 1,224 to 1,803 s each on 16 vCPUs (AMD EPYC).", "HSE06 single point, in our DFT code (82 atoms): 109 s on 16 vCPUs (AMD EPYC)."]}